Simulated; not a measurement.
{"formula": "LaNiRhSbP", "space_group": "P4/nmm", "property": "relaxed structure and formation energy", "method": {"name": "r²SCAN", "program": "dft", "known_error": "On compounds other than oxides and halides in our tests, it missed measured formation enthalpies by 0.06 eV per atom and volumes by 1.6% on average. Its competing phases and elements may have used one too. Put on one zero, their energies agreed within 0.13 meV per atom in nine of ten, but about one magnetic run in fifty ended in another state."}, "notes": ["A learned potential took the relaxation's first steps, and DFT finished it. No distortion of lower symmetry was looked for, except any that an order of spins or orbitals brings, so the crystal may be unstable against one.", "The values with spin–orbit coupling rest on a further run, with no atom moved. All the others leave it out.", "The hull is built from a list of measured and predicted phases of these elements, in the same method. Most of those were relaxed by a learned potential and then loosely by DFT, which in a few left the potential's cell as it was.", "In our tests the cohesive energies of 22 transition metals missed by 0.4 eV per atom on average, and a compound carries its elements' errors in proportion.", "The states at the Fermi level are averaged over about 0.1 eV.", "Our list of phases has no other structure of this formula, so none was compared."], "structure": {"origin_choice": 2, "cell": {"a": 4.364, "c": 9.882}, "sites": [["La", "2c", 0.25, 0.25, 0.2675], ["Ni", "2a", 0.75, 0.25, 0], ["Rh", "2c", 0.25, 0.25, 0.5947], ["Sb", "2c", 0.25, 0.25, 0.8681], ["P", "2b", 0.75, 0.25, 0.5]], "relaxed_in": "r²SCAN", "before_relaxation": {"source": "a calculated one from the Open Quantum Materials Database", "space_group": "P4/nmm", "origin_choice": 2, "cell": {"a": 4.374, "c": 9.91}, "sites": [["La", "2c", 0.25, 0.25, 0.2669], ["Ni", "2a", 0.75, 0.25, 0], ["Rh", "2c", 0.25, 0.25, 0.5957], ["Sb", "2c", 0.25, 0.25, 0.8666], ["P", "2b", 0.75, 0.25, 0.5]]}}, "values": {"formation_energy_eV_per_atom": -1.025, "energy_above_hull_meV_per_atom": 23, "cohesive_energy_eV_per_atom": 5.02, "band_gap_eV": 0.0, "states_at_fermi_level_per_eV_per_atom": 0.4, "unenhanced_sommerfeld_coefficient_mJ_per_K2_per_mol_of_atoms": 0.93, "density_g_per_cm3": 8.0, "volume_Å3_per_atom": 18.82, "magnetic_order": "none", "formation_energy_with_spin_orbit_eV_per_atom": -1.023, "band_gap_with_spin_orbit_eV": 0.0, "states_at_fermi_level_with_spin_orbit_per_eV_per_atom": 0.4, "dimensions_of_bonding": 3, "is_polar": false, "nearest_neighbours_Å": {"Rh–P": 2.37, "Ni–Sb": 2.54, "La–P": 3.17}, "neighbours": {"La": "4 P at 3.17 Å, 5 Rh (1 at 3.23 and 4 at 3.37 Å), 4 Sb at 3.36 Å and 4 Ni at 3.43 Å [1 more Sb at 3.95 Å]", "Ni": "4 Sb at 2.54 Å, 4 Ni at 3.09 Å and 4 La at 3.43 Å", "Rh": "4 P at 2.37 Å, 1 Sb at 2.70 Å and 5 La (1 at 3.23 and 4 at 3.37 Å)", "Sb": "4 Ni at 2.54 Å, 1 Rh at 2.70 Å and 4 La at 3.36 Å [1 more La at 3.95 Å]", "P": "4 Rh at 2.37 Å and 4 La at 3.17 Å [PRh₄La₄ triangular dodecahedron]"}, "shortest_distances_of_other_pairs_Å": {"Rh–Rh": 3.61}, "lowest_mixture_of_other_formulas": [{"formula": "LaNi5P3", "space_group": "Cmcm", "share_of_atoms": 0.36, "formation_energy_eV_per_atom": -0.864, "structure_is_from": "the Materials Project"}, {"formula": "LaSb", "space_group": "Fm-3m", "share_of_atoms": 0.28, "formation_energy_eV_per_atom": -1.534, "structure_is_from": "the Materials Project"}, {"formula": "Rh2P", "space_group": "Fm-3m", "share_of_atoms": 0.24, "formation_energy_eV_per_atom": -0.844, "structure_is_from": "the Materials Project"}, {"formula": "La2Rh3Sb4", "space_group": "Pnma", "share_of_atoms": 0.09, "formation_energy_eV_per_atom": -0.991, "structure_is_by_analogy": true}, {"formula": "RhSb2", "space_group": "P2_1/c", "share_of_atoms": 0.03, "formation_energy_eV_per_atom": -0.505, "structure_is_from": "the Materials Project"}], "energy_above_that_mixture_meV_per_atom": 23}, "notes_on_the_results": {"notes": ["Through its 4 P, La shares a face with 1 Rh, edges with 4 La and 4 Rh, and corners with 4 La (La–P–La 87°) and 4 Rh. Through its 4 P, Rh shares a face with 1 La, edges with 4 La and 4 Rh, and corners with 4 La and 4 Rh (Rh–P–Rh 134°). That count leaves out Ni and Sb.", "The formation energy is relative to double hcp La, ferromagnetic fcc Ni, fcc Rh, rhombohedral Sb and black P (measured enthalpies usually start from red P or else from white P, which lies higher).", "No lower state came from starting with parallel or opposed spins."]}, "run_times": {"relaxation_and_ground_state": ["The learned potential PET-OMat, first guess at the structure, which DFT may not use (10 atoms): 8 s on 4 vCPUs (AMD EPYC).", "r²SCAN single point, 9 runs (10 atoms): from 7 s (192 k-points, light settings) to 25 s (192 k-points, spin-polarised, light settings) on 4 vCPUs (AMD EPYC), summing to 2.1 min.", "r²SCAN single point, 3 runs (20 atoms, spin-polarised, light settings): from 10 s (98 k-points) to 22 s (96 k-points) on 16 vCPUs (AMD EPYC), summing to 54 s.", "r²SCAN relaxation (10 atoms, 196 k-points, 6 steps): 19 s on 4 vCPUs (AMD EPYC).", "r²SCAN single point with band energies (10 atoms, 256 k-points, bands at 126 k-points): 11 s on 16 vCPUs (AMD EPYC).", "r²SCAN single point with density of states (10 atoms, 147 k-points, 1,176-point k-mesh for the density of states): 16 s on 4 vCPUs (AMD EPYC).", "r²SCAN+SOC single point with density of states (10 atoms, 147 k-points, 1,176-point k-mesh for the density of states): 28 s on 16 vCPUs (AMD EPYC).", "Together these used 36 vCPU-minutes."]}}